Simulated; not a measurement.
{"formula": "Ti2ON", "space_group": "P4/mmm", "property": "band gap", "method": {"name": "HSE06, without phonons or spin–orbit coupling", "program": "dft", "known_error": "In our tests HSE06 left no gap in two magnets that are measured to have one of about 1 eV or more."}, "notes": ["The calculation keeps the crystal's symmetry, so it could miss a gap that needs orbitals or charges to order, or atoms to pair."], "caution": "The crystal's structure or ground state is in some doubt; see the notes after the results.", "values": {"band_gap_eV": 0.0, "sizes_of_the_largest_moments_within_atomic_spheres_μB": {"Ti": 0.74}}, "structure": {"cell": {"a": 3, "c": 4.247}, "sites": [["Ti", "1a", 0, 0, 0], ["Ti", "1d", 0.5, 0.5, 0.5], ["O", "1b", 0, 0, 0.5], ["N", "1c", 0.5, 0.5, 0]], "relaxed_in": "r²SCAN", "starting_structure": "an ordered model of a disordered alloy, made by putting other elements into a structure from the Materials Project or the Crystallography Open Database and relaxing it with the learned potential PET-OMat"}, "ground_state": {"method": "r²SCAN", "program": "dft", "energy_above_hull_meV_per_atom": 130, "band_gap_eV": 0.0, "magnetic_order": "antiferromagnetic", "kind_of_order_is_decided_in_this_method": false}, "notes_on_the_results": {"notes": ["The remaining notes are on the crystal's structure and ground state.", "The magnetic order is undecided, since the lowest states are too close to rank with confidence. Only some starts reach its moments, and DFT often gives such a metal moments that the real one lacks, so this one's may not be real."]}, "run_times": {"this_property": ["HSE06 single point with band energies (8 atoms, 250 k-points, bands at 9 k-points, spin-polarised): 9.2 min on 16 vCPUs (AMD EPYC).", "PBEsol+U single point, 6 runs (8 atoms, 45 k-points, spin-polarised): 5 to 20 s each on 4 vCPUs (AMD EPYC), summing to 70 s.", "PBEsol+U search for the lowest filling of the orbitals (8 atoms, 45 k-points, spin-polarised, light settings): 79 s on 4 vCPUs (AMD EPYC).", "PBEsol+U single point (8 atoms, 45 k-points, spin-polarised): 8 s on 4 vCPUs (AMD EPYC).", "HSE06 single point with band energies, with its SCF unconverged, 2 runs (8 atoms, 250 k-points, bands at 9 k-points, spin-polarised): 48 to 91 s each on 16 vCPUs (AMD EPYC).", "Together these used 3.2 vCPU-hours."]}}